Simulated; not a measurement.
{"formula": "NaRhF5", "space_group": "C2/c", "property": "Bader charges", "method": {"name": "r²SCAN, with Bader's analysis of the density", "program": "our DFT code", "known_error": "In our tests on over 100 crystals, our DFT code's and VASP's mean charges of an element differed by 0.01 e in the median, and by about 0.3 e at most, in perchlorates, where our DFT code's match a calculation with all the electrons."}, "notes": ["A Bader charge is not an oxidation state: in a salt it's usually smaller, and in an alloy it also counts how the atoms share the space.", "Our own script averages the atoms' charges, and gives any maximum of the density on a bond between two like atoms of a non-metal or metalloid to those atoms.", "The remaining notes are on the crystal's structure and ground state.", "r²SCAN can choose the wrong magnetic order, or give one to a crystal that really has none."], "caution": "The crystal's structure or ground state is in some doubt; see the notes after the results.", "structure": {"cell": {"a": 9.037, "b": 6.56, "c": 7.502, "beta": 114.86}, "sites": [["Na", "4e", 0, 0.464, 0.25], ["Rh", "4a", 0, 0, 0], ["F", "4e", 0, 0.0956, 0.25], ["F", "8f", 0.0219, 0.2832, 0.9667], ["F", "8f", 0.2279, 0.0297, 0.6234]], "relaxed_in": "r²SCAN", "starting_structure": "a calculated one from the Alexandria database"}, "values": {"mean_charges_e": {"Na": 0.92, "Rh": 2.05, "F": -0.59}, "mean_basin_volumes_Å3": {"Na": 8.2, "Rh": 10.8, "F": 16.0}}, "ground_state": {"method": "r²SCAN", "program": "our DFT code", "energy_above_hull_meV_per_atom": 1, "magnetic_order": "antiferromagnetic"}, "notes_on_the_results": {"notes": ["The remaining notes are on the crystal's structure and ground state.", "Without a U, the gap in r²SCAN of a compound with moments on an open d shell can be several times too narrow.", "The ground state leaves out spin–orbit coupling, which is strong on Rh, and can change or remove the moments, and with them the order and any gap."]}, "run_times": {"this_property": ["Our DFT code, r²SCAN single point with Bader charges (14 atoms, 192 k-points, spin-polarised): 44 s on 16 vCPUs (Intel Xeon)."]}}